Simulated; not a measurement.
{"formula": "Y2MnAgC", "space_group": "P4/mmm", "property": "optical response and colour of a metal", "method": {"name": "r²SCAN", "program": "dft", "known_error": "In our tests on 21 metals, its reflectance near 633 nm missed the measured one by 4 percentage points in the median, but by 19 to 28 in copper, TiN and AuAl₂, and in an earlier test by 38 in VN."}, "notes": ["The spectrum is that of independent particles, without local fields or spin–orbit coupling. The free electrons' damping isn't calculated, but taken as 0.1 eV. The transitions between bands are smeared by 0.1 eV, and their lifetimes, which would smooth peaks and dips, are left out.", "A reflectance is a flat surface's at normal incidence, and the colour is that of its mirror reflection in daylight. They and ε are means over polarisations. The film is free-standing and has that mean ε, and the sunlight is AM1.5G. The sphere is far smaller than the wavelength, and a value for a range is a mean over photon energy. The dip is the lowest clear local minimum from 390 to 750 nm, and its place is only rough.", "r²SCAN puts the filled d bands of Ag too high, so any transitions from them begin too low, in a true metal by some tenths of an eV. These are the figures of the magnetic order that is given, and can change much with that order. The plasma energy and colour can be far off if the moments are false.", "The lowest plasmon is taken as the first energy at which ε₁ rises through zero with an ε₂ under 2, or under 5 if that zero is sharp. The strongest peak of energy loss can lie far higher.", "The remaining notes are on the crystal's structure and ground state.", "r²SCAN can give a metal moments that are too large, or that the real one lacks, and can choose the wrong order."], "structure": {"cell": {"a": 4.971, "c": 3.927}, "sites": [["Y", "2e", 0, 0.5, 0.5], ["Mn", "1a", 0, 0, 0], ["Ag", "1c", 0.5, 0.5, 0], ["C", "1b", 0, 0, 0.5]], "relaxed_in": "r²SCAN", "starting_structure": "a calculated one from the Alexandria database"}, "values": {"unscreened_plasma_energy_of_free_electrons_eV": 2.96, "least_unscreened_plasma_energy_over_polarisations_eV": 2.85, "polarisation_of_plasmon_and_onset": "along c", "lowest_plasmon_eV": 6.66, "interband_onset_eV": null, "reflectance_percent": {"450 nm": 40, "550 nm": 45, "633 nm": 37, "650 nm": 39}, "permittivity_at_633_nm": {"ε1": 3.6, "ε2": 10}, "dip_in_reflectance": {"wavelength_nm": 620, "reflectance_percent": 37}, "interband_ε2": {"0.5 eV": 42, "0.75 eV": 29, "1 eV": 22, "1.25 eV": 19, "1.5 eV": 12, "2 eV": 10, "3 eV": 9.3, "5 eV": 5.1}, "colour_CIELAB": {"L*": 72, "a*": -8, "b*": 3, "C*": 9}, "sunlight_absorbed_by_an_opaque_piece_percent": 51, "daylight_through_a_10_nm_film_percent": 33, "width_of_hyperbolic_range_eV": 0.0, "absorption_of_a_small_sphere_in_water_um2_per_um3": {"400 to 700 nm": 20, "700 to 1350 nm": 9.0}, "mean_interband_ε2_from_800_to_2500_nm": 23}, "ground_state": {"method": "r²SCAN", "program": "dft", "energy_above_hull_meV_per_atom": 0, "magnetic_order": "antiferromagnetic"}, "notes_on_the_results": {"notes": ["The free electrons' plasma energy is 2.96 eV (2.8 across c and 3.2 along c). The plasmon is given for light polarised along c, where the crystal conducts best. That polarisation's ε₁ first rises through zero at 1.01 eV, but with an ε₂ of 9.8 that is too damped to count as a plasmon. The lowest zero that is sharp, or has little loss, is the plasmon at 6.66 eV. By axis, the lowest plasmons are: none under 8 eV (a zero at 1.70 eV is too damped) across c and 6.66 eV (a zero at 1.01 eV is too damped) along c.", "Up to 8 eV, the mean ε₂ of the transitions between bands has a local peak of 15 at 2.3 eV. For light polarised along c, the ε₂ of the transitions between bands is already over 1 at 0.3 eV, the lowest energy that is looked at, so no onset is given. A clear window, in which it stays under 1 just above the plasmon, is looked for only where the plasmon lies under 5 eV.", "At 633 nm, depending on the polarisation, it reflects 35% across c and 41% along c, a contrast of 6 points.", "Between 0.5 and 5 eV, a small sphere of it in water absorbs with its most prominent peak at 1.62 eV, where its cross-section for each volume is 16 μm² per μm³ and ε is −2.4 + 8.7i for the polarisation that absorbs most. By 5 eV that cross-section has risen further, to 69. The sphere's plasmon needs ε₁ near −3.5 and a small ε₂.", "From 3.23 eV to 4.04 eV, ε₁ is negative for one polarisation and positive for another, and that is the widest of several such stretches. But to count as hyperbolic it has to be larger in size than ε₂ in both, and no such range is 0.05 eV wide. Within that stretch it comes nearest at 3.52 eV, where ε is 1.8 + 7.3i across c and −3.2 + 8.9i along c."]}, "run_times": {"this_property": ["r²SCAN single point with independent-particle optics (10 atoms, 490 k-points, 245-point k-mesh for the optics, 148 bands, k·p interpolation between the k-points, spin-polarised): 53 s on 16 vCPUs (AMD EPYC)."]}}